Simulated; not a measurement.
{"film": "amorphous Ga–Zn oxide (Ga:Zn = 1:5)", "defect": "an oxygen vacancy", "method": "Plane-wave PAW DFT in VASP 6.6.1, with the potentials In_d, Ga_d_GW, Zn, O and H, at 450 eV, in a periodic amorphous cell of about 72 metal atoms, made self-consistent at the one k-point (¼, ¼, ¼). Each run begins with a rough one in PBEsol, which in a charged cell gives a BRMIX warning, as it starts from neutral atoms. Every run is a single point at a structure that r²SCAN relaxed in our DFT code, in a cell that a learned potential had quenched. A defect's structure is a minimum from a search about one site. It needn't be the lowest there, nor its charge the stable one. The cell has one defect for about 100 O, and a uniform background cancels any charge. Its O are matched to the perfect film's by the least movement, which also names any vacant site, and a distance from the defect is from the nearest of that site and its H. r²SCAN and LAK are meta-GGAs, and HSE06 is a screened hybrid. A hyperfine coupling, as ESR or ENDOR sees it, is between the cell's one unpaired electron and a nucleus, with the atoms at rest, scalar relativity and no spin–orbit coupling. It has an isotropic (Fermi contact) part and a dipolar one, and its principal values include both. The core's polarisation is included for O, and left out for the metals. The nuclear g-factors are 5.586 for ¹H, −0.758 for ¹⁷O, 1.231 for ¹¹⁵In, 1.344 for ⁶⁹Ga and 0.350 for ⁶⁷Zn, from PySCF's table. An atom's spin is that within its own sphere, so the atoms' spins add up to less than one, and H's small sphere holds only about 37% of a neutral H atom's. The spread is the share of the atoms over which the spin lies, by the participation ratio of their spins' sizes. The pattern's standard deviation is that in field of all the ESR lines together, resolved splittings included, from the couplings of all the cell's In, Ga and H, taken as those isotopes, over all directions, at a g of 2 and in a much greater field. It isn't one line's width, and where one nucleus gives most of it, ESR may see separate lines. In, Ga and Zn count as bonded to O within 2.65, 2.35 and 2.5 Å, and to H within 2.45, 2.2 and 2.25, and H to O within 1.3.", "film's_making": "The film is modelled by 7 cubic, periodic and stoichiometric cells of 150 atoms, with no surface and no hydrogen of their own. A learned potential cooled each from a melt, at 30 K/ps from 1,900 to 700 K, at no pressure. Most compositions were cooled more slowly, but those like this one then tend to crystallise. 1 more of this film's cells was dropped for beginning to crystallise. r²SCAN relaxed the cells to zero pressure, though a cube keeps a shear stress of about 1 GPa, and aged them: it put a vacancy (neutral, and +2) or a proton at each O, or a hydride beside each metal atom, relaxed, undid that and relaxed again, and kept any form that was over 0.04 eV lower with no O–O or metal–metal bond. A wider search can still find lower ones. A sputtered or ALD film isn't made so, and its structure may differ.", "known_errors": "Such a form is almost never the stable one, and many sites have none. Of about 2,100, 99% lay over the mean of the two neighbouring charges in HSE06, and a neutral H atom by 1.7 to 3.2 eV. In eight small radicals in r²SCAN, each element's largest principal values were on average within 3% of those of PySCF with all electrons. In another, whose spin lies in a p orbital of O, r²SCAN's isotropic part there was 50% too large, and HSE06's 4%. At a Zn with spin in its d shell, the core's term that is left out can exceed the isotropic coupling. In six defects' cells in r²SCAN, four k-points moved the largest isotropic coupling by at most 3%, though in three the gap closed, so a larger cell, which wasn't tried, might not hold the electron so. LAK's and HSE06's values are at r²SCAN's structure, and would differ at their own. No second code has repeated a film.", "lab_check": "Against the largest principal values at ten nuclei, of interstitial Zn in ZnSe, H in CaF₂, muonium in MgO and the radicals ZnH, GaO and InO, HSE06's median miss was 5%, with eight within 30%, which passes our bars of 15% and three quarters. r²SCAN's was 5%, and LAK's 6%. But the only Ga and In among them, in GaO and InO, were 46 and 68% too small in HSE06, 30 and 44% in r²SCAN, and 10 and 12% in LAK. We found no measured coupling of a vacancy, or in a film.", "series": "Hyperfine couplings: oxygen vacancies in amorphous Ga–Zn oxide (Ga:Zn = 1:5)", "cell": {"name": "cell 1, site 107", "atoms_with_no_defect": "Ga12 Zn60 O78", "side_Å": 12.43, "film's_density_g/cm³": 5.27}, "charge": "+1", "metals_about_the_vacant_site_in_the_perfect_film": "Zn4", "atoms_within_4_Å_of_the_defect_or_described_below,_by_their_numbers_in_this_cell,_xyz_in_Å": "the vacant site: 0.00 0.00 0.00; Zn 26: -1.50 -1.13 0.66; Zn 40: 1.33 -0.64 1.40; Zn 49: -0.54 0.38 -1.98; Zn 51: 1.13 1.88 -0.30; O 128: 2.41 0.62 -0.01; O 148: -0.16 -2.18 1.50; Zn 50: 2.33 -0.84 -1.38; O 99: -0.20 2.50 -1.50; O 141: 0.55 0.22 2.94; O 107: 2.29 -1.97 0.24; O 114: 0.78 -0.77 -2.84; O 95: -2.42 0.56 -1.78; O 120: -2.53 0.05 1.84; Zn 18: 0.88 -3.34 0.22; Zn 36: -1.22 0.99 3.10; O 103: -2.70 -2.24 -0.47; Zn 58: -2.24 2.48 -1.21; O 94: 1.18 3.49 0.73; O 100: 0.05 -3.63 -1.52; Zn 44: -3.69 -0.81 -1.21; Zn 27: -0.41 -2.87 3.27", "about_this_form": ["In r²SCAN this form's highest filled level lies over the conduction edge or within 0.6 eV of it, so in a larger cell the band may take its electrons."], "electrons": "one more than O²⁻, OH⁻, H⁻ and H₂ need", "spin's_spread": {"r²SCAN": 0.166, "LAK": 0.147, "HSE06": 0.115}, "atom_with_the_most_spin_in_its_sphere": {"r²SCAN": "Zn 26", "LAK": "Zn 26", "HSE06": "Zn 26"}, "nuclei,_which_are_any_H_and_the_atoms_with_the_most_spin_or_contact_density": [{"nucleus": "⁶⁷Zn of atom 26", "neighbours": "O at 1.90, 1.97 and 1.99 Å; nearest metal Zn at 2.90 Å", "from_the_defect_Å": 1.99, "in_the_perfect_film": "O at 1.97, 1.97, 1.99 and 2.00 Å; nearest metal Zn at 2.71 Å", "moved_from_there_Å": 0.06, "spin_in_s,_p_and_d": {"r²SCAN": "0.030 0.024 0.006", "LAK": "0.031 0.026 0.007", "HSE06": "0.034 0.027 0.006"}, "isotropic_coupling_MHz": {"r²SCAN": 140, "LAK": 137, "HSE06": 150}, "principal_values_MHz": {"r²SCAN": [135, 136, 150], "LAK": [131, 132, 149], "HSE06": [144, 145, 161]}}, {"nucleus": "⁶⁷Zn of atom 49", "neighbours": "O at 1.91, 1.94, 2.21 and 2.21 Å; nearest metal Zn at 2.81 Å", "from_the_defect_Å": 2.09, "in_the_perfect_film": "O at 1.90, 1.94, 1.97 and 2.30 Å; nearest metal Zn at 2.73 Å", "moved_from_there_Å": 0.16, "spin_in_s,_p_and_d": {"r²SCAN": "0.022 0.019 0.011", "LAK": "0.021 0.020 0.012", "HSE06": "0.026 0.023 0.011"}, "isotropic_coupling_MHz": {"r²SCAN": 100, "LAK": 93, "HSE06": 115}, "principal_values_MHz": {"r²SCAN": [93, 98, 108], "LAK": [86, 91, 103], "HSE06": [108, 112, 124]}}, {"nucleus": "¹⁷O of atom 95", "neighbours_(and_how_many_O_each_metal_has)": "Zn at 1.91 Å (4 O), Zn at 1.96 Å (4 O), Zn at 2.01 Å (4 O), Zn at 2.02 Å (4 O)", "from_the_defect_Å": 3.06, "in_the_perfect_film": "Zn at 1.90 Å (4 O), Zn at 1.96 Å (4 O), Zn at 1.99 Å (4 O), Zn at 2.02 Å (4 O)", "moved_from_there_Å": 0.15, "spin_in_s,_p_and_d": {"r²SCAN": "0.006 0.031 0.000", "LAK": "0.006 0.035 0.000", "HSE06": "0.006 0.031 0.000"}, "isotropic_coupling_MHz": {"r²SCAN": -50.3, "LAK": -51.8, "HSE06": -55.7}, "principal_values_MHz": {"r²SCAN": [-44.1, -44.2, -62.5], "LAK": [-45.2, -45.5, -64.8], "HSE06": [-49.2, -49.3, -68.7]}}, {"nucleus": "¹⁷O of atom 128", "neighbours_(and_how_many_O_each_metal_has)": "Zn at 1.83 Å (3 O), Zn at 2.00 Å (4 O), Zn at 2.01 Å (4 O), Zn at 2.18 Å (4 O)", "from_the_defect_Å": 2.49, "in_the_perfect_film": "Zn at 1.91 Å (4 O), Zn at 1.97 Å (4 O), Zn at 1.99 Å (4 O), Zn at 2.05 Å (5 O)", "moved_from_there_Å": 0.9, "spin_in_s,_p_and_d": {"r²SCAN": "0.005 0.026 0.000", "LAK": "0.005 0.029 0.000", "HSE06": "0.006 0.026 0.000"}, "isotropic_coupling_MHz": {"r²SCAN": -47.1, "LAK": -46.8, "HSE06": -54.8}, "principal_values_MHz": {"r²SCAN": [-41.7, -41.8, -57.7], "LAK": [-41.5, -41.6, -57.2], "HSE06": [-48.8, -49.1, -66.5]}}, {"nucleus": "⁶⁷Zn of atom 40", "neighbours": "O at 1.93, 2.01, 2.14 and 2.18 Å; nearest metal Zn at 2.96 Å", "from_the_defect_Å": 2.03, "in_the_perfect_film": "O at 1.90, 1.99, 2.03 and 2.06 Å; nearest metal Zn at 2.71 Å", "moved_from_there_Å": 0.34, "spin_in_s,_p_and_d": {"r²SCAN": "0.004 0.003 0.008", "LAK": "0.003 0.003 0.008", "HSE06": "0.005 0.004 0.007"}, "isotropic_coupling_MHz": {"r²SCAN": 18.7, "LAK": 13.0, "HSE06": 21.6}, "principal_values_MHz": {"r²SCAN": [16.3, 18.2, 21.7], "LAK": [10.3, 12.2, 16.6], "HSE06": [19.1, 20.6, 25.1]}}, {"nucleus": "⁶⁷Zn of atom 27", "neighbours": "O at 1.92, 1.97, 2.05 and 2.08 Å; nearest metal Zn at 2.87 Å", "from_the_defect_Å": 4.37, "in_the_perfect_film": "O at 1.88, 1.95, 2.06 and 2.09 Å; nearest metal Zn at 2.82 Å", "moved_from_there_Å": 0.14, "spin_in_s,_p_and_d": {"r²SCAN": "0.006 0.002 0.000", "LAK": "0.005 0.002 0.000", "HSE06": "0.005 0.002 0.000"}, "isotropic_coupling_MHz": {"r²SCAN": 26.3, "LAK": 24.2, "HSE06": 24.0}, "principal_values_MHz": {"r²SCAN": [25.9, 26.0, 27.0], "LAK": [23.7, 23.9, 25.1], "HSE06": [23.6, 23.7, 24.9]}}], "ESR_pattern's_standard_deviation_mT": {"whole": {"r²SCAN": 2.9, "LAK": 2.4, "HSE06": 2.5}, "without_the_nucleus_that_adds_most": {"r²SCAN": 1.4, "LAK": 1.0, "HSE06": 0.8}}, "run_times": ["r²SCAN single point with spin, and hyperfine couplings, in VASP (149 atoms): 1,288 s on 16 vCPUs (Intel Xeon).", "LAK single point with spin, and hyperfine couplings, in VASP (149 atoms): 936 s on 16 vCPUs (Intel Xeon).", "HSE06 single point with spin, and hyperfine couplings, in VASP (149 atoms): 2,445 s on 32 vCPUs (Intel Xeon)."]}